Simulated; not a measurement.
{"formula": "PrTi2Al20", "space_group": "Fd-3m", "property": "surface energy and work function", "of": {"face": "(1 1 1)", "terminations": ["3 Al, with TiAl3 at 0.47 Å beneath it as cut", "Pr, with 3 Al at 0.70 Å beneath it as cut"]}, "method": {"name": "r²SCAN on a slab", "program": "our DFT code", "known_error": "In our r²SCAN tests, work functions were 0.2 eV too low on average and up to 0.7 (37 faces of 16 crystals), and five elements' mean surface energies within 21% of measurement; compounds' are untested."}, "notes": ["The surface stress is rough: in our test on one face of a metal, it went from 0.8 to 1.9 N/m with the mesh and the thickness.", "The cut breaks 32.4 Al–Al (2.72 to 3.13 Å), 12.9 Pr–Al (3.17 to 3.24 Å) and 3.2 Ti–Al (2.59 Å) bonds per nm², for the two new faces together.", "The slab's two sides differ, so its energy and stress are their means, and any pair of numbers is in the order of the terminations.", "The slab is bare and stoichiometric. A learned potential (PET-OMat) chose its cut and starting positions, from which r²SCAN relaxed it, with its middle held. A reconstruction may have been missed, and no other thickness was tried.", "The remaining notes are on the crystal's structure and ground state.", "Pr is calculated as trivalent, with its 4f electrons held in the core, so their moment and levels are left out. Its PAW file is pslibrary's, regenerated with an added f projector that was set by agreement with VASP."], "structure": {"origin_choice": 2, "cell": {"a": 14.631}, "sites": [["Pr", "8a", 0.125, 0.125, 0.125], ["Ti", "16d", 0.5, 0.5, 0.5], ["Al", "16c", 0, 0, 0], ["Al", "48f", 0.4869, 0.125, 0.125], ["Al", "96g", 0.059, 0.059, 0.3261]], "relaxed_in": "r²SCAN", "starting_structure": "a measured one from the Crystallography Open Database", "slab": {"atoms": 92, "thickness_A": 16.9, "surface_cell": {"a": 10.35, "b": 10.35, "gamma": 120.0}}}, "values": {"mean_surface_energy_J_per_m2": 1.13, "work_function_eV": [4.38, 3.66], "mean_tensile_surface_stress_averaged_over_directions_N_per_m": 2.1, "outer_atoms_move_out_from_slab_middle_A": [{"Al": 0.01}, {"Pr": -0.26}]}, "ground_state": {"method": "r²SCAN", "program": "our DFT code", "energy_above_hull_meV_per_atom": 1, "magnetic_order_without_4f_moments": "none"}, "notes_on_the_results": {"notes": ["Another cut of this face gives 1.13 J/m², as the mean of its two sides."]}, "run_times": {"this_property": ["The learned potential PET-OMat, first guess at the structure, which DFT may not use (46 atoms): 14 s on 4 vCPUs (AMD EPYC).", "The learned potential PET-OMat, screening and relaxations of candidate slabs, 4 runs: from 67 s (at most 112 atoms, 1 face) to 4.1 min (at most 200 atoms, 4 faces) on 16 vCPUs (AMD EPYC), summing to 8.8 min.", "Our DFT code, r²SCAN relaxation in a fixed cell, 6 runs (92 atoms, cell with vacuum): from 39 s (16 k-points, 5 steps) to 4.2 min (12 k-points, 6 steps) on 16 vCPUs, summing to 15 min.", "Our DFT code, r²SCAN single point, 9 runs: from 38 s (46 atoms, 324 k-points) to 3.0 min (92 atoms, 36 k-points, cell with vacuum) on 16 vCPUs, summing to 17 min.", "Together these used 11 vCPU-hours.", "These runs were for 6 cuts of its faces together."]}}